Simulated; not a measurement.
{"property": "core-level binding energies and their shifts (XPS)", "surface": "aminated monoclinic HfO₂(001), with 3.8 bridging NH₂ and 3.8 bridging OH per nm²", "species": "NH3 (ammonia), adsorbed whole. Its N is bonded to 1 Hf of the surface. It donates 1 hydrogen bond.", "structure_from": "r²SCAN+rVV10 in our DFT code relaxed it, after a search with a learned potential. It's the lowest structure found in which the adsorbate stays whole, and its reactions, which may lead lower, weren't searched for. In that functional it lies at -0.96 eV from the clean slab and the free adsorbate.", "series": ["Core levels after adsorption of the hydrides of C, N, O and F on aminated monoclinic HfO₂(001), with 3.8 bridging NH₂ and 3.8 bridging OH per nm², changing the element", "Core levels after adsorption of the hydrides of group 15 on aminated monoclinic HfO₂(001), with 3.8 bridging NH₂ and 3.8 bridging OH per nm², changing the element", "Core levels after adsorption of NHx on aminated monoclinic HfO₂(001), with 3.8 bridging NH₂ and 3.8 bridging OH per nm², changing the number of H", "Core levels after adsorption of NH3 on monoclinic HfO₂(001), changing how the surface is ended"], "slab": "The slab was cut from the bulk crystal, with 4 trilayers, of which the lowest is held. NH₃ was split on it, at places that were sought with the learned potential PET-MAD and ranked in r²SCAN+rVV10. Its back has the same ending, which is held too. Here its cell has 27 H, 9 N, 64 O and 32 Hf in all, on 1.06 nm², which makes 0.95 of the added species per nm². The clean face is metastable, as a rearranged form of a slab of 128 atoms lies about 0.5 eV lower in r²SCAN+rVV10.", "definition": "A binding energy is the energy that takes one electron out of that atom's core shell, with the other electrons relaxed and the nuclei held, as in the main line of an X-ray photoelectron spectrum (XPS). It counts from the clean face's vacuum level, with the substrate's own lines held where they are on the clean face, as spectra are aligned in practice. A measured spectrum counts from the sample's Fermi level, and so lies several eV lower, so it's the distances between the lines here, the substrate's included, that compare with one. A shift is this line less the other, so that a positive one is a higher binding energy. Its initial-state part is the change in the depth of the shell's Kohn–Sham level without a hole, and its final-state part is the rest, which is negative where the hole is better screened. Satellites, multiplets and vibrations are left out.", "method": "Plane-wave PAW DFT in VASP 6.6.1, in r²SCAN, HSE06 and PBEsol, all on that one structure, with a cutoff of 450 eV, real-space projectors, Gaussian smearing of 0.05 eV, the Γ point, and the Coulomb kernel cut off across the vacuum. The PAW files are H, N_GW, O and Hf_sv_GW. Each energy is the difference of two self-consistent total energies, with and without the hole (ΔSCF). The hole is spherical and has no spin, and the rest of the core is frozen. The runs have no spin. The electron leaves the slab. Our own classical correction turns the thin slab, with a hole in every cell, into a thick solid with one hole. It treats the hole as a charge in a layered dielectric (after Komsa and Pasquarello, Phys. Rev. Lett. 110, 095505, 2013), whose permittivity is the slab's own answer to a field in r²SCAN. With a hole the bands' fillings are held, with few or no empty bands, so VASP's warnings of too few bands and of their order are expected. The energy is minimised until a step gains under 3 meV, or for at most 16 steps (twice, if those still gain over 30), in PBEsol from the ground state's orbitals, and then in each other functional from the last one's. That aims at the state which grows out of the ground state, though where the hole pulls an empty level down, electrons can drift into it. Charges are Bader's, from critic2, and count the hole's own. They're only a rough guide to a shift, since a hole makes its atom's basin swell, and the border between two atoms of one element moves easily. So a species' gain of Bader electrons overstates what the hole draws from the slab, most of all where its atom is bonded to the surface. A bond here is a distance within about 0.4 Å of the sum of two covalent radii.", "scale": "The calculation gives only differences, so each functional is made to match one measured line of each element, which no shift depends on: N 1s at 405.52 eV in NH3 gas (as given by Jana and Herbert, 2023); Hf 4f7/2 at 14.2 eV from the Fermi level in hafnium (as given by the X-Ray Data Booklet), with HSE06 made to match r²SCAN on HfCl4 gas instead; O 1s at 539.9 eV in H2O gas (as given by Ozaki et al., 2016). ", "known_errors": "Our lab check was on OH, water and small molecules on oxides, half of them on TiO₂. r²SCAN missed 14 measured shifts between two lines of one element in one sample by 0.30 eV on average, or 11% of their mean size (HSE06 by 0.31 eV and PBEsol by 0.29 eV), and by 1.1 at most, and had the right sign in 14 of the 14 of 0.2 eV or more. It missed 4 distances between lines of unlike elements by 0.34 eV on average, or 0.16% (HSE06 by 0.26 eV and PBEsol by 0.53 eV), and by 0.5 at most. That met our own marks. It had no case like this one, with such a species on this sort of substrate, so these values' errors may be larger. A transition metal's own line in a compound is less sure: r²SCAN missed 6 measured shifts of Ti, Cr, Fe and Co between gases by 0.45 eV on average, or 18% (HSE06 by 0.30 eV). The scale of Hf is set in a metallic crystal, and carries over to other materials less well. On such scales r²SCAN's binding energies of gases were off from measurements by -0.1 to +0.1 eV for Sn, -1.2 to -0.3 eV for Ti, -1.1 to -0.3 eV for Cr, +0.3 to +0.4 eV for Fe and +0.2 to +0.9 eV for Co (at most 0.3%), and no other element was tested. A distance between such a line and another element's has that error too, and shifts between like compounds should be surer. On the molecules by which we chose the PAW files, r²SCAN's shifts differed on average from those of all-electron PySCF, whose whole core relaxes, by 0.04 eV for N (1%; 8 molecules; 0.02 eV in the final-state part alone), 0.04 eV for Hf (2%; 3 molecules; 0.25 eV in the final-state part alone) and 0.03 eV for O (2%; 8 molecules; 0.05 eV in the final-state part alone). In tests on a few insulators and semiconductors, a line moved by 0.03 eV on average and 0.16 at most with the holes twice as far apart, at the same coverage (21 holes, in PBEsol); by 0.03 eV on average and 0.10 at most with a thicker slab (9 holes, in PBEsol); by 0.01 eV on average and 0.08 at most with a finer k-mesh (15 holes, in PBEsol); by 0.03 eV on average and 0.13 at most with a cutoff of 600 eV and exact projectors (9 holes, in r²SCAN). Between our thin slabs of one compound, the distance of the substrate's own lines from each other varies by up to about 0.4 eV (0.7 in SrTiO₃). No shift of a surface species from a free molecule was checked against measurements, and such a one also has the error of the face's vacuum level. The lines are for this coverage, and include the field of the species in the other cells. In three PBEsol tests outside metals, a quarter of the coverage moved a line by 0.14 to 0.37 eV, or 14 to 27% of the species' change to the vacuum level. A line also depends on its structure: bonds 0.02 Å shorter moved one molecule's Hf 4f by 0.22 eV.", "substrate": {"about": "Its own lines are of a hole on one atom near the clean slab's middle, which is only 5 Å under its outermost atoms, moved by their initial-state shifts to the mean of that element's atoms there.", "binding_energy_eV": {"Hf 4f7/2": {"r²SCAN": 20.8, "HSE06": 20.77, "PBEsol": 20.41}, "O 1s": {"r²SCAN": 534.71, "HSE06": 534.7, "PBEsol": 534.81}}, "standard_deviation_of_those_atoms'_levels_in_r²SCAN_eV": {"Hf": 0.02, "O": 0.16}, "electronic_permittivity_in_the_slab's_middle_in_r²SCAN": 4.3, "change_of_the_vacuum_level_from_the_clean_face's_in_r²SCAN_eV": -0.59}, "lines": [{"line": "N 1s", "atom": "N1", "which_is": "N in NH3, bonded to 3 H, and to Hf of the surface", "atoms_like_it_with_itself": 1, "bond_lengths_ang": {"H": [1.01, 1.01, 1.02], "surface Hf": [2.42]}, "hydrogen_bonds": ["donated to O, 2.20 Å from the H"], "height_over_the_clean_face's_outermost_heavy_atom_ang": 0.9, "binding_energy_eV": {"r²SCAN": 405.03, "HSE06": 405.07, "PBEsol": 404.93}, "shifts": [{"from": "free NH3's N bonded to 3 H", "eV": {"r²SCAN": -0.49, "HSE06": -0.45, "PBEsol": -0.59}, "initial-state_part_in_r²SCAN_eV": 1.46, "final-state_part_in_r²SCAN_eV": -1.95}], "in_r²SCAN": {"bader_charge_without_and_with_the_hole_e": [-1.29, -1.32], "species'_gain_of_bader_electrons_with_the_hole": 0.18, "correction_for_the_hole's_images_already_included_eV": 3.3}}, {"line": "Hf 4f7/2", "atom": "Hf2", "which_is": "surface Hf bonded to 5 O and N, and to N of the species", "atoms_like_it_with_itself": 1, "bond_lengths_ang": {"O": [2.0, 2.07, 2.11, 2.17, 2.24], "N": [2.22], "species N": [2.42]}, "height_over_the_clean_face's_outermost_heavy_atom_ang": -1.2, "binding_energy_eV": {"r²SCAN": 20.62, "HSE06": 20.58, "PBEsol": 20.24}, "shifts": [{"from": "the substrate's own line", "eV": {"r²SCAN": -0.18, "HSE06": -0.19, "PBEsol": -0.17}, "initial-state_part_in_r²SCAN_eV": -0.34, "final-state_part_in_r²SCAN_eV": 0.16}], "in_r²SCAN": {"bader_charge_without_and_with_the_hole_e": [2.6, 2.73], "correction_for_the_hole's_images_already_included_eV": 2.98}}], "agreement_of_the_functionals": {"shifts_whose_sign_they_agree_on": 2, "shifts_whose_sign_they_disagree_on": 0, "their_mean_span": "0.08 eV, or 24% of the shifts' mean size"}, "clean_face's_top_atoms'_binding_energies_in_r²SCAN_eV": ["N bonded to 2 H and 2 Hf, 0.0 Å deep: 402.16", "Hf bonded to 5 O and N, 1.3 Å deep: 20.60", "Hf bonded to 6 O and N, 1.6 Å deep: 20.81"], "structure": {"about": "In Å, with z along the outward normal. The atoms with lines are numbered, and the rest of the species and the slab's nearest atoms follow.", "cell_ang": [[10.179, 0.0, 0.0], [0.0, 10.368, 0.0], [0.0, 0.0, 24.0]], "atoms": ["N1 0.00 0.00 0.00", "Hf2 -0.91 -0.61 -2.16", "H -0.61 0.63 0.51", "H 0.04 -0.87 0.51", "H 0.95 0.38 -0.04", "O -2.48 0.34 -1.36", "O 0.30 0.96 -2.76", "H -0.94 2.26 -0.71", "O -1.45 -2.10 -3.55", "H 1.58 -0.95 -1.61", "O 0.97 -1.67 -1.91", "O 2.71 0.33 -1.36", "N -1.73 -2.26 -0.91", "O -1.95 0.41 -3.86", "H -1.10 -2.99 -0.59", "H -2.29 -1.99 -0.11", "H -3.54 -0.87 -1.56", "N -1.66 2.93 -0.97", "H 2.88 -1.98 -0.14", "H -2.16 3.19 -0.13", "Hf 2.11 1.88 -2.54", "Hf -3.01 1.88 -2.53", "Hf -2.98 -3.29 -2.52", "Hf -0.38 1.52 -4.78", "O -4.16 -1.61 -1.83", "H 2.91 3.24 -0.14", "Hf -2.58 -1.10 -5.20"]}, "run_times": ["the ground state of a slab in VASP, in PBEsol and then r²SCAN and then HSE06, with its answer to a field (132 atoms): 1,867 s on 16 vCPUs (Intel Xeon).", "a core hole of a slab in VASP, in PBEsol and then r²SCAN and then HSE06, 2 runs (132 atoms): 1,331 to 2,254 s each on 16 vCPUs (AMD EPYC, Intel Xeon)."]}